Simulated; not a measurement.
{"formula": "CuTiSn2S5", "space_group": "Cmc2_1", "property": "orbital make-up of the electronic states", "method": {"name": "r²SCAN+rVV10, with Löwdin's projections of the states", "program": "our DFT code", "known_error": "In our tests on 61 crystals, our DFT code and VASP agreed within 0.05 eV on a centre and 1 point on a share nine times in ten, but another choice of orbitals often changes a share by 10 to 60% of itself, and typically moves a centre by 0.1 eV, or by 0.3 for an early metal's d and 0.7 for a metal's p."}, "notes": ["Our DFT code projects the states on free atoms' orbitals, made orthogonal by Löwdin's method, and our own script averages over energy, so counts and shares are approximate.", "A shell's centre is the mean energy of the middle 80% of its filled states, over all its element's atoms, and its marks are the means around their 10% and 90% points. Its count includes its share of the bonds, so a formally empty shell has one too.", "Energies are from the Fermi level, and states are counted down to −12 eV, or −17 for Ti 3d, Sn 5s, Sn 5p and S 3p. A shell may have gaps between its marks, so its centre is a mean and needn't be a level. Weight in a distant band can pull a mark far out, and the centre too.", "Densities of states are of both spins, and are converged to about 5%, except beside narrow peaks and in dips. Those at the Fermi level are averaged over about 0.1 eV, so beside a steep edge they take in its tail.", "The rest of the states lies in shells that aren't named, such as most elements' outer s, or in no orbital, as between the atoms. Most metals' empty p shells aren't projected on, so their neighbours' counts and shares take in part of that weight.", "These states are calculated without spin–orbit coupling, which would split Sn 5p."], "caution": "The crystal's structure or ground state is in some doubt; see the notes after the results.", "values": {"filled_shells": {"Cu 3d": {"electrons_per_atom": 9.6, "centre_eV": -2.48, "lower_mark_eV": -4.1, "upper_mark_eV": -0.9}, "Ti 3d": {"electrons_per_atom": 2.7, "centre_eV": -2.99, "lower_mark_eV": null, "upper_mark_eV": -0.7}, "Sn 5s": {"electrons_per_atom": 1.7, "centre_eV": -5.83, "lower_mark_eV": -10.4, "upper_mark_eV": -0.8}, "Sn 5p": {"electrons_per_atom": 1.7, "centre_eV": null, "lower_mark_eV": null, "upper_mark_eV": -1.1}, "S 3p": {"electrons_per_atom": 4.6, "centre_eV": -3.32, "lower_mark_eV": -5.9, "upper_mark_eV": -1.0}}, "states_at_the_fermi_level_per_eV_per_atom": 0.15, "mean_states_per_eV_per_atom_in_ranges_from_the_fermi_level": {"−1.5 to 0 eV": 0.57, "−0.3 to 0 eV": 0.4, "0 to 0.3 eV": 0.14, "0 to 1.5 eV": 0.34}, "shares_at_the_fermi_level_percent": {"S 3p": 49, "Sn 5s": 21, "Sn 5p": 11, "Cu 3d": 8, "Ti 3d": 7, "the rest": 4}, "states_at_the_fermi_level_per_eV_per_atom_of_its_element": {"Cu 3d": 0.1, "Ti 3d": 0.1, "Sn 5s": 0.14, "Sn 5p": 0.079, "S 3p": 0.13}}, "structure": {"cell": {"a": 3.623, "b": 16.453, "c": 12.204}, "sites": [["Cu", "4a", 0, 0.0812, 0], ["Ti", "4a", 0, 0.2918, 0.4323], ["Sn", "4a", 0, 0.3841, 0.795], ["Sn", "4a", 0, 0.3983, 0.17], ["S", "4a", 0, 0.0181, 0.1652], ["S", "4a", 0, 0.1372, 0.4399], ["S", "4a", 0, 0.2116, 0.06], ["S", "4a", 0, 0.225, 0.7873], ["S", "4a", 0, 0.4345, 0.3901]], "relaxed_in": "r²SCAN+rVV10", "starting_structure": "a calculated one from the Alexandria database"}, "ground_state": {"method": "r²SCAN+rVV10", "program": "our DFT code", "energy_above_hull_meV_per_atom": 79, "magnetic_order": "none"}, "notes_on_the_results": {"notes": ["Part of Sn 5p lies far down, among the s bands, which pull its lower mark down to −13.5 eV, and can pull its centre too, which comes out at −5.29 eV, so neither is given as a value.", "Part of Ti 3d lies far down, among the s bands, which pull its lower mark down to −7.9 eV, so that isn't given as a value.", "Within 1.5 eV of the Fermi level the density of states, per eV and atom and averaged over about 0.1 eV, is highest (1.27) at the upper end of that range. Within 1.5 eV of the Fermi level it is lowest (0.078) at +0.70 eV.", "The remaining notes are on the crystal's structure and ground state.", "The crystal's relaxation moved far from the starting structure.", "The crystal's strongest bonds, judged by their lengths, formed layers before its relaxation, and now form a three-dimensional network."]}, "run_times": {"this_property": ["Our DFT code, r²SCAN+rVV10 single point with density of states (18 atoms, 300 k-points, 2,166-point k-mesh for the density of states): 3.5 min on 16 vCPUs (AMD EPYC)."]}}